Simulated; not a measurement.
{"formula": "RbBa2OsO6", "space_group": "P2_1/c", "property": "relaxed structure and formation energy", "method": {"name": "r²SCAN", "program": "dft", "known_error": "On oxides and halides in our tests, it missed measured formation enthalpies by 0.07 eV per atom and volumes by 1% on average. Its competing phases and elements may have used any of our builds. Put on one zero, their energies agreed within 0.13 meV per atom in nine of ten, but about one magnetic run in fifty ended in another state."}, "notes": ["A learned potential took the relaxation's first steps, and DFT finished it. No distortion of lower symmetry was looked for, except any that an order of spins or orbitals brings, so the crystal may be unstable against one.", "The values with spin–orbit coupling rest on a further run, with no atom moved and the spins started along c. All the others leave it out.", "The hull is built from a list of measured and predicted phases of these elements, in the same method. Most of those were relaxed by a learned potential and then loosely by DFT, which in a few left the potential's cell as it was.", "In our tests the cohesive energies of 22 transition metals missed by 0.4 eV per atom on average, and a compound carries its elements' errors in proportion.", "A label such as O1 counts that element's sites, in the structure's order.", "The formation energy is relative to bcc Rb, bcc Ba, hcp Os and O₂ molecules.", "Our list of phases has no other structure of this formula, so none was compared.", "Without a U, r²SCAN can turn an insulating oxide or halide with moments into a metal.", "The magnetic orders were compared without spin–orbit coupling, which is strong on Os, and can change which is lowest.", "r²SCAN can give a metal moments that are too large, or that the real one lacks, and can choose the wrong order."], "caution": "Some of these results are doubtful; see the notes after them.", "structure": {"cell": {"a": 5.988, "b": 6.521, "c": 10.59, "beta": 124.01}, "sites": [["Rb", "2a", 0, 0, 0], ["Ba", "4e", 0.2295, 0.0547, 0.7441], ["Os", "2d", 0.5, 0, 0.5], ["O", "4e", 0.2086, 0.1517, 0.466], ["O", "4e", 0.2786, 0.7393, 0.923], ["O", "4e", 0.4036, 0.0659, 0.3003]], "relaxed_in": "r²SCAN", "before_relaxation": {"source": "a calculated one from the Alexandria database", "space_group": "P2_1/c", "cell": {"a": 6.121, "b": 6.58, "c": 10.696, "beta": 124.18}, "sites": [["Rb", "2a", 0, 0, 0], ["Ba", "4e", 0.2269, 0.0548, 0.7421], ["Os", "2d", 0.5, 0, 0.5], ["O", "4e", 0.2028, 0.1538, 0.4629], ["O", "4e", 0.2852, 0.7401, 0.9268], ["O", "4e", 0.4029, 0.0608, 0.2996]]}}, "values": {"formation_energy_eV_per_atom": -2.081, "energy_above_hull_meV_per_atom": 37, "cohesive_energy_eV_per_atom": 5.08, "band_gap_eV": 0.0, "states_at_fermi_level_per_eV_per_atom": 0.22, "unenhanced_sommerfeld_coefficient_mJ_per_K2_per_mol_of_atoms": 0.51, "density_g_per_cm3": 6.26, "volume_Å3_per_atom": 17.14, "magnetic_order": "ferromagnetic", "kind_of_order_is_decided_in_this_method": false, "net_moment_μB_per_formula_unit": 1.0, "formation_energy_with_spin_orbit_eV_per_atom": -2.086, "band_gap_with_spin_orbit_eV": 0.0, "states_at_fermi_level_with_spin_orbit_per_eV_per_atom": 0.22, "dimensions_of_bonding": 3, "is_polar": false, "nearest_neighbours_Å": {"Os–O": 1.86, "Ba–O": 2.61, "Rb–O": 2.71}, "neighbours": {"Rb": "6 O (2 at 2.71, 2 at 2.75 and 2 at 2.80 Å) [RbO₆ octahedron, angles 81 to 99°]", "Ba": "8 O at 2.61 to 3.36 Å [1 more O at 3.64 Å]", "Os": "6 O (2 at 1.86, 2 at 1.90 and 2 at 1.91 Å) [OsO₆ octahedron]", "O1": "1 Os at 1.86 Å, 3 Ba (1 at 2.67, 1 at 2.95 and 1 at 3.09 Å) and 1 Rb at 2.71 Å", "O2": "1 Os at 1.91 Å, 3 Ba (1 at 2.70, 1 at 2.80 and 1 at 3.36 Å) and 1 Rb at 2.80 Å", "O3": "1 Os at 1.90 Å, 2 Ba at 2.61 and 2.62 Å and 1 Rb at 2.75 Å"}, "shortest_distances_of_other_pairs_Å": {"Rb–Ba": 3.61, "Ba–Os": 3.64}, "lowest_mixture_of_other_formulas": [{"formula": "Ba11Os4O24", "space_group": "I4_1/a", "share_of_atoms": 0.65, "formation_energy_eV_per_atom": -2.364, "structure_is_from": "the Materials Project"}, {"formula": "Rb4OsO6", "space_group": "R-3c", "share_of_atoms": 0.275, "formation_energy_eV_per_atom": -1.534, "structure_is_from": "Alexandria"}, {"formula": "Ba2OsO6", "space_group": "P-3m1", "share_of_atoms": 0.075, "formation_energy_eV_per_atom": -2.123, "structure_is_from": "our own calculations"}], "energy_above_that_mixture_meV_per_atom": 37}, "notes_on_the_results": {"notes": ["The states at the Fermi level are averaged over about 0.1 eV. Its bands overlap so little that this average may be what gives it most of them, so they and the Sommerfeld coefficient are only rough.", "Through its 8 O, Ba shares a face with 1 Os, edges with 4 Ba and 2 Os, and corners with 6 Ba and 1 Os. Through its 6 O, Os shares faces with 2 Ba, edges with 4 Ba, and corners with 2 Ba. That count leaves out Rb.", "The magnetic order is undecided, since the lowest states are too close to rank with confidence.", "It has no gap, as the valence and conduction bands overlap, by at least 0.16 eV.", "With spin–orbit coupling it has no gap, as the valence and conduction bands, of both spins together, overlap by at least 0.08 eV. Without it there is none, as they overlap by at least 0.16 eV. The two overlaps come from different k-points, so a change in them needn't all be the coupling's."]}, "run_times": {"relaxation_and_ground_state": ["The learned potential PET-MAD, first guess at the structure, which DFT may not use (20 atoms): 16 s on 4 vCPUs (AMD EPYC).", "r²SCAN single point, 2 runs (20 atoms): 24 s (60 k-points, light settings) and 53 s (36 k-points, spin-polarised) on 4 vCPUs (Intel Xeon).", "r²SCAN single point, 14 runs (spin-polarised): from 10 s (20 atoms, 60 k-points, light settings) to 2.6 min (40 atoms, 144 k-points) on 16 vCPUs, summing to 9.4 min.", "r²SCAN relaxation, 2 runs (spin-polarised): 32 s (20 atoms, 120 k-points, 8 steps) and 3.1 min (40 atoms, 144 k-points, 5 steps) on 16 vCPUs.", "r²SCAN single point with band energies, 3 runs (20 atoms, 288 k-points, spin-polarised): from 23 s (bands at 35 k-points) to 2.1 min (bands at 209 k-points) on 16 vCPUs, summing to 3.8 min.", "r²SCAN single point with density of states (20 atoms, 60 k-points, 480-point k-mesh for the density of states, spin-polarised): 15 s on 16 vCPUs (AMD EPYC).", "r²SCAN+SOC single point with density of states (20 atoms, 60 k-points, 480-point k-mesh for the density of states): 3.2 min on 16 vCPUs (Intel Xeon).", "r²SCAN+SOC single point with band energies (20 atoms, 60 k-points, bands at 21 k-points): 90 s on 16 vCPUs (Intel Xeon).", "Together these used 5.9 vCPU-hours."]}}